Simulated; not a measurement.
{"formula": "TiNi3", "space_group": "P6_3/mmc", "property": "relaxed structure and ground state", "method": {"name": "PBEsol", "program": "dft", "in_general": "The crystal is relaxed with density functional theory in a plane-wave PAW code, using PBEsol, a GGA functional, with spin. DFT starts from a learned potential's guess (PET-MAD or PET-OMat) where that lies near the starting structure, and from the starting structure too where the guess goes far. A few collinear magnetic orders are tried wherever a moment survives, and the relaxation keeps the starting symmetry unless such an order lowers it. All this is at 0 K, for perfectly ordered crystals, without zero-point energy, spin–orbit coupling, a Hubbard U or long-range dispersion forces."}, "structure": {"cell": {"a": 5.033, "c": 8.211}, "sites": [["Ti", "2a", 0, 0, 0], ["Ti", "2c", "1/3", "2/3", 0.25], ["Ni", "6g", 0.5, 0, 0], ["Ni", "6h", 0.828, 0.656, 0.25]], "relaxed_in": "PBEsol", "starting_structure": "a measured one from the Crystallography Open Database", "before_relaxation": {"space_group": "P6_3/mmc", "cell": {"a": 5.096, "c": 8.304}, "sites": [["Ti", "2a", 0, 0, 0], ["Ti", "2c", "1/3", "2/3", 0.25], ["Ni", "6g", 0.5, 0, 0], ["Ni", "6h", 0.8334, 0.6668, 0.25]]}}, "values": {"volume_Å3_per_atom": 11.26, "density_g_per_cm3": 8.26, "formation_energy_eV_per_atom": -0.513, "band_gap_eV": 0.0, "magnetic_order": "none"}, "measured": ["Measured at an unlisted temperature: a = 5.096 Å and c = 8.304 Å (Zeitschrift für Kristallographie 101, 78, 1939; COD 1010452). Cells that old were often given in kX units, and so may be 0.2% too short. The relaxed volume is 3.5% smaller. In the measured cell, the relaxed fractional coordinates put every atom within 0.05 Å of its measured place."], "notes_on_the_results": {"notes": ["Relaxed TiNi₃: space group P6_3/mmc, 16 atoms in the primitive cell, 11.26 Å³ per atom, 8.26 g/cm³", "Neighbours: Ti1 has 12 Ni (6 at 2.52 and 6 at 2.54 Å) [cuboctahedron]. Ti2 has 12 Ni (6 at 2.51 and 6 at 2.52 Å) [anticuboctahedron]. Ni1 has 8 Ni (4 at 2.50 and 4 at 2.52 Å) and 4 Ti (2 at 2.51 and 2 at 2.52 Å) [cuboctahedron]. Ni2 has 8 Ni (2 at 2.44, 4 at 2.50 and 2 at 2.60 Å) and 4 Ti (2 at 2.52 and 2 at 2.54 Å) [anticuboctahedron]. The shortest Ti–Ti distance is 3.56 Å.", "Formation energy: −0.513 eV per atom, from ω-Ti (space group P6/mmm; PBEsol puts this form 14 meV per atom lower than hcp Ti) and ferromagnetic fcc Ni (space group Fm-3m).", "Magnetism: no moments. No lower state came from starting with parallel spins.", "Band gap (PBEsol): none, as the valence and conduction bands overlap, by at least 0.60 eV. The density of states at the Fermi level, averaged over about 0.1 eV, is 0.18 per eV per atom."]}, "run_times": {"this_calculation": ["PBEsol single point, 5 runs (16 atoms): from 10 s (245 k-points, light settings) to 23 s (600 k-points) on 4 vCPUs (Intel Xeon), summing to 85 s.", "PBEsol relaxation (16 atoms, 320 k-points, 5 steps): 10 s on 16 vCPUs (Intel Xeon).", "PBEsol single point with band energies, 2 runs (16 atoms, 320 k-points): 12 s (bands at 125 k-points) and 17 s (bands at 328 k-points) on 16 vCPUs.", "PBEsol single point with band energies, 2 runs (16 atoms, 320 k-points): 14 s (bands at 30 k-points) and 16 s (bands at 16 k-points) on 4 vCPUs (Intel Xeon).", "Together these used 18 vCPU-minutes."]}}